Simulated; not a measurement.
{"formula": "Sr2CuAsP", "space_group": "Pmmn", "property": "optical response and colour of a metal", "method": {"name": "r²SCAN+rVV10", "program": "dft", "known_error": "In our tests on 21 metals, its reflectance near 633 nm missed the measured one by 4 percentage points in the median, but by 19 to 28 in copper, TiN and AuAl₂, and in an earlier test by 38 in VN."}, "notes": ["The spectrum is that of independent particles, without local fields or spin–orbit coupling. The free electrons' damping isn't calculated, but taken as 0.1 eV. The transitions between bands are smeared by 0.1 eV, and their lifetimes, which would smooth peaks and dips, are left out.", "A reflectance is a flat surface's at normal incidence, and the colour is that of its mirror reflection in daylight. They and ε are means over polarisations. The film is free-standing and has that mean ε, and the sunlight is AM1.5G. The sphere is far smaller than the wavelength, and a value for a range is a mean over photon energy. The dip is the lowest clear local minimum from 390 to 750 nm, and its place is only rough.", "r²SCAN+rVV10 puts the filled d bands of Cu too high, so any transitions from them begin too low, in a true metal by some tenths of an eV.", "The lowest plasmon is taken as the first energy at which ε₁ rises through zero with an ε₂ under 2, or under 5 if that zero is sharp. The strongest peak of energy loss can lie far higher."], "structure": {"origin_choice": 2, "cell": {"a": 4.006, "b": 8.297, "c": 7.528}, "sites": [["Sr", "4e", 0.25, 0.0175, 0.245], ["Cu", "2a", 0.25, 0.25, 0.5933], ["As", "2a", 0.25, 0.25, 0.9057], ["P", "2b", 0.25, 0.75, 0.5525]], "relaxed_in": "r²SCAN+rVV10", "starting_structure": "a calculated one from the Alexandria database"}, "values": {"unscreened_plasma_energy_of_free_electrons_eV": 2.59, "least_unscreened_plasma_energy_over_polarisations_eV": 0.86, "polarisation_of_plasmon_and_onset": "along a", "lowest_plasmon_eV": 1.65, "interband_onset_eV": null, "width_of_clear_window_above_plasmon_eV": 0.0, "reflectance_percent": {"450 nm": 37, "550 nm": 28, "633 nm": 22, "650 nm": 21}, "permittivity_at_633_nm": {"ε1": 7.2, "ε2": 2.5}, "dip_in_reflectance": {"wavelength_nm": 660, "reflectance_percent": 21}, "interband_ε2": {"0.5 eV": 9.5, "0.75 eV": 8.2, "1 eV": 5.9, "1.25 eV": 2.1, "1.5 eV": 5.3, "2 eV": 2.8, "3 eV": 9.2, "5 eV": 6.7}, "colour_CIELAB": {"L*": 60, "a*": -3, "b*": -11, "C*": 12}, "sunlight_absorbed_by_an_opaque_piece_percent": 65, "daylight_through_a_10_nm_film_percent": 58, "width_of_hyperbolic_range_eV": 0.6, "absorption_of_a_small_sphere_in_water_um2_per_um3": {"400 to 700 nm": 12, "700 to 1350 nm": 9.8}, "mean_interband_ε2_from_800_to_2500_nm": 5.6}, "ground_state": {"method": "r²SCAN+rVV10", "program": "dft", "energy_above_hull_meV_per_atom": 69, "magnetic_order": "none"}, "notes_on_the_results": {"notes": ["The free electrons' plasma energy is 2.59 eV (3.8 along a, 0.9 along b and 2.1 along c). The plasmon is given for light polarised along a, where the crystal conducts best. With the transitions between bands, the lowest plasmon lies at 1.65 eV, where that polarisation's ε₁ rises through zero and ε₂, with the free electrons' part, is 1.3. By axis, the lowest plasmons are: 1.65 eV along a, none under 8 eV (a zero at 0.28 eV is too damped) along b and none under 8 eV (a zero at 0.77 eV is too damped) along c.", "Up to 8 eV, the mean ε₂ of the transitions between bands has local peaks of 5.8 at 1.6 eV and 9.0 at 3.0 eV. For light polarised along a, the ε₂ of the transitions between bands is already over 1 at 0.3 eV, the lowest energy that is looked at, so no onset is given. It is over 1 at the plasmon, so no clear window, in which it would stay under 1, opens there.", "At 633 nm, by axis, ε is 6.0 + 3.0i along a, 12 + 1.8i along b and 3.7 + 2.8i along c. Depending on the polarisation, it reflects 21% along a, 31% along b and 16% along c, a contrast of 14 points by the unrounded values.", "Between 0.5 and 5 eV, a small sphere of it in water absorbs with its most prominent peak at 1.48 eV, where its cross-section for each volume is 25 μm² per μm³ and ε is −3.1 + 2.2i for the polarisation that absorbs most. By 5 eV that cross-section has risen further, to 49. The sphere's plasmon needs ε₁ near −3.5 and a small ε₂.", "From 0.95 eV to 1.55 eV the crystal is hyperbolic: ε₁ is negative for one polarisation and positive for another, and in both larger in size than ε₂. The loss matters least at 1.24 eV, where ε is −9.1 + 4.5i along a, 7.9 + 0.63i along b and 8.1 + 2.3i along c. Its lower end is set by the negative ε₁, and just beyond it ε is −17 + 17i along a. Its upper end is set by the negative ε₁, and just beyond it ε is −1.7 + 1.7i along a. The next widest such range is from 0.35 to 0.66 eV."]}, "run_times": {"this_property": ["r²SCAN+rVV10 single point with independent-particle optics (10 atoms, 270 k-points, 135-point k-mesh for the optics, 150 bands, k·p interpolation between the k-points): 1.7 min on 4 vCPUs (Intel Xeon)."]}}